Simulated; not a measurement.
{"formula": "Ba2TiGe2O8", "space_group": "P4bm", "property": "orbital make-up of the electronic states", "method": {"name": "r²SCAN, with Löwdin's projections of the states", "program": "our DFT code", "known_error": "In our tests on 61 crystals, our DFT code and VASP agreed within 0.05 eV on a centre and 1 point on a share nine times in ten, but another choice of orbitals often changes a share by 10 to 60% of itself, and typically moves a centre by 0.1 eV, or by 0.3 for an early metal's d and 0.7 for a metal's p."}, "notes": ["Our DFT code projects the states on free atoms' orbitals, made orthogonal by Löwdin's method, and our own script averages over energy, so counts and shares are approximate.", "A shell's centre is the mean energy of the middle 80% of its filled states, over all its element's atoms, and its marks are the means around their 10% and 90% points. Its count includes its share of the bonds, so a formally empty shell has one too.", "What a shell has below the lowest energy that is counted, as in the 2s bands of N, O and F, is left out, so its count can be short.", "Energies are from the valence-band top, and states are counted down to −12 eV, or −17 for Ba 5p and Ge 4s. A shell may have gaps between its marks, so its centre is a mean and needn't be a level. Weight in a distant band can pull a mark far out, and the centre too.", "The shares of the highest filled and the lowest empty state are means over any states that are degenerate with them. Those within 0.3 eV can differ, since a flatter band nearby can outweigh that state.", "The rest of the states lies in shells that aren't named, such as most elements' outer s, or in no orbital, as between the atoms. Most metals' empty p shells aren't projected on, so their neighbours' counts and shares take in part of that weight.", "The empty d shell of Ba is projected on for the shares, and not for the counts.", "The d shell of Ba is wide enough to take in part of the neighbours' states, so its weight in the filled states can be too high.", "These states are calculated without spin–orbit coupling, which would split Ba 5p.", "The remaining notes are on the crystal's structure and ground state.", "A measured crystal that otherwise matches it is reported with a distortion to a lower symmetry, which the calculated one lacks.", "In a wide-gap oxide of Ti, V, Nb, Ta, Mo or W, the gap in r²SCAN is typically 0 to 15% below the measured edge of absorption, by our tests."], "structure": {"cell": {"a": 8.762, "c": 5.366}, "sites": [["Ba", "4c", 0.172, 0.672, 0], ["Ti", "2a", 0, 0, 0.4425], ["Ge", "4c", 0.3681, 0.8681, 0.4784], ["O", "2a", 0, 0, 0.7568], ["O", "2b", 0.5, 0, 0.3416], ["O", "4c", 0.3729, 0.8729, 0.7971], ["O", "8d", 0.0807, 0.1985, 0.3297]], "relaxed_in": "r²SCAN", "starting_structure": "a calculated one from the Materials Project"}, "values": {"filled_shells": {"Ba 5p": {"electrons_per_atom": 5.9, "centre_eV": -10.19, "lower_mark_eV": -10.4, "upper_mark_eV": -9.6}, "Ti 3d": {"electrons_per_atom": 2.0, "centre_eV": -2.15, "lower_mark_eV": -4.2, "upper_mark_eV": -0.7}, "Ge 4s": {"electrons_per_atom": 0.5, "centre_eV": -6.63, "lower_mark_eV": -8.3, "upper_mark_eV": -4.8}, "Ge 4p": {"electrons_per_atom": 1.0, "centre_eV": -3.6, "lower_mark_eV": -5.2, "upper_mark_eV": -1.7}, "O 2p": {"electrons_per_atom": 5.1, "centre_eV": -1.77, "lower_mark_eV": -4.7, "upper_mark_eV": -0.4}}, "shares_within_0.3_eV_of_the_valence_band_top_percent": {"O 2p": 96, "Ba 5d": 1, "the rest": 2}, "shares_within_0.3_eV_of_the_conduction_band_bottom_percent": {"Ti 3d": 81, "O 2p": 10, "Ba 5d": 3, "Ge 4p": 1, "the rest": 5}, "shares_of_the_highest_filled_state_percent": {"O 2p": 97, "Ba 5d": 1, "the rest": 1}, "shares_of_the_lowest_empty_state_percent": {"Ti 3d": 41, "O 2p": 8, "Ba 5d": 7, "Ge 4s": 4, "Ge 4p": 2, "the rest": 38}}, "ground_state": {"method": "r²SCAN", "program": "our DFT code", "energy_above_hull_meV_per_atom": 9, "magnetic_order": "none"}, "notes_on_the_results": {"notes": ["The highest energy at which Ba 5p holds most of the states is −9.97 eV, and the next band begins 2.35 eV above that."]}, "run_times": {"this_property": ["Our DFT code, r²SCAN single point with density of states, 2 runs (26 atoms, 45 k-points, 539-point k-mesh for the density of states): 52 to 61 s each on 16 vCPUs (AMD EPYC).", "Of these, the runs added for the analysis of the shells (methods run: r²SCAN) used 16 vCPU-minutes.", "Of these, the runs added for the analysis of the band edges (methods run: r²SCAN) used 14 vCPU-minutes.", "A calculation may also rest on runs that weren't added for it."]}}